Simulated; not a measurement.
{"formula": "Sc3RhIn3Ge2", "space_group": "P-62m", "property": "relaxed structure and formation energy", "method": {"name": "r²SCAN", "program": "dft", "known_error": "On alloys and other crystals with few anions or none in our tests, it missed measured formation enthalpies by 0.05 eV per atom and volumes by 1.5% on average. Its competing phases and elements may have used any of our builds. Put on one zero, their energies agreed within 0.13 meV per atom in nine of ten, but about one magnetic run in fifty ended in another state."}, "notes": ["A learned potential took the relaxation's first steps, and DFT finished it. No distortion of lower symmetry was looked for, except any that an order of spins or orbitals brings, so the crystal may be unstable against one.", "The hull is built from a list of measured and predicted phases of these elements, in the same method. Most of those were relaxed by a learned potential and then loosely by DFT, which in a few left the potential's cell as it was.", "In our tests the cohesive energies of 22 transition metals missed by 0.4 eV per atom on average, and a compound carries its elements' errors in proportion.", "The states at the Fermi level are averaged over about 0.1 eV.", "The formation energy is relative to hcp Sc (ferromagnetic in r²SCAN, unlike the real metal; the moments lower that metal by about 40 meV per Sc atom), fcc Rh, tetragonal In and diamond Ge.", "Our list of phases has no other structure of this formula, so none was compared."], "structure": {"cell": {"a": 7.063, "c": 4.125}, "sites": [["Sc", "3f", 0.4051, 0, 0], ["Rh", "1a", 0, 0, 0], ["In", "3g", 0.7505, 0, 0.5], ["Ge", "2d", "1/3", "2/3", 0.5]], "relaxed_in": "r²SCAN", "before_relaxation": {"source": "a calculated one from the Alexandria database", "space_group": "P-62m", "cell": {"a": 7.129, "c": 4.122}, "sites": [["Sc", "3f", 0.4044, 0, 0], ["Rh", "1a", 0, 0, 0], ["In", "3g", 0.7494, 0, 0.5], ["Ge", "2d", "1/3", "2/3", 0.5]]}}, "values": {"formation_energy_eV_per_atom": -0.691, "energy_above_hull_meV_per_atom": 35, "cohesive_energy_eV_per_atom": 4.3, "band_gap_eV": 0.0, "states_at_fermi_level_per_eV_per_atom": 0.31, "unenhanced_sommerfeld_coefficient_mJ_per_K2_per_mol_of_atoms": 0.73, "density_g_per_cm3": 6.78, "volume_Å3_per_atom": 19.8, "magnetic_order": "none", "dimensions_of_bonding": 3, "is_polar": false, "nearest_neighbours_Å": {"In–Ge": 2.7, "Rh–In": 2.71, "Sc–Rh": 2.86}, "neighbours": {"Sc": "1 Rh at 2.86 Å, 4 Ge at 2.98 Å and 6 In (2 at 3.19 and 4 at 3.24 Å)", "Rh": "6 In at 2.71 Å and 3 Sc at 2.86 Å", "In": "2 Ge at 2.70 Å, 2 Rh at 2.71 Å, 2 In at 3.05 Å and 6 Sc (2 at 3.19 and 4 at 3.24 Å)", "Ge": "3 In at 2.70 Å and 6 Sc at 2.98 Å"}, "shortest_distances_of_other_pairs_Å": {"Sc–Sc": 3.72}, "lowest_mixture_of_other_formulas": [{"formula": "ScIn3", "space_group": "Pm-3m", "share_of_atoms": 0.444, "formation_energy_eV_per_atom": -0.396, "structure_is_from": "the Materials Project"}, {"formula": "ScRhGe", "space_group": "P-62m", "share_of_atoms": 0.333, "formation_energy_eV_per_atom": -1.055, "structure_is_from": "the Materials Project"}, {"formula": "ScGe", "space_group": "Cmcm", "share_of_atoms": 0.222, "formation_energy_eV_per_atom": -0.895, "structure_is_from": "the Materials Project"}], "energy_above_that_mixture_meV_per_atom": 35}, "notes_on_the_results": {"notes": ["No lower state came from starting with parallel spins."]}, "run_times": {"relaxation_and_ground_state": ["The learned potential PET-MAD, first guess at the structure, which DFT may not use (9 atoms): 10 s on 4 vCPUs (AMD EPYC).", "r²SCAN single point, 5 runs (9 atoms): from 8 s (225 k-points, light settings) to 20 s (588 k-points) on 4 vCPUs (Intel Xeon), summing to 81 s.", "r²SCAN relaxation (9 atoms, 243 k-points, 5 steps): 25 s on 4 vCPUs (Intel Xeon).", "r²SCAN single point with band energies (9 atoms, 360 k-points, bands at 134 k-points): 14 s on 16 vCPUs (AMD EPYC).", "Together these used 11 vCPU-minutes."]}}